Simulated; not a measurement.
{"property": "hyperfine couplings of a paramagnetic defect, as ESR and ENDOR would see them", "host": "zinc-blende GaAs", "formula": "GaAs", "defect": "an interstitial Fe", "symbol": "Fe_i", "charge": 2, "spin_S": "2", "method": "Every coupling is calculated by DFT, and not measured, in the plane-wave PAW program VASP 6.6.1 (a patched build), with the tensors as in Szász, Hornos, Marsman and Gali (Phys. Rev. B 88, 075202). Each is under its method's name: the screened hybrid HSE06; DD-PBE0, an unscreened hybrid with a share of 1/ε∞ = 0.086 of exact exchange (with ε∞ from r²SCAN in our DFT code); the meta-GGA r²SCAN; or the GGA PBEsol. With less exact exchange a trapped carrier tends to spread further. The cell has 216 sites, on r²SCAN's lattice from our DFT code, with one mean-value k-point, a cutoff of 400 eV and the PAW files As_GW, Fe_pv and Ga_GW. The starting structure and the spin came from an earlier search over sites, shapes and spins, in r²SCAN and HSE06 in our DFT code. HSE06 relaxed it at that spin, aiming at forces under 0.05 eV/Å. Each method was then made self-consistent at that one structure and spin, from HSE06's orbitals. To show the one k-point's error, which is probably smaller in the hybrids, PBEsol was also run on a 2×2×2 Monkhorst–Pack mesh. The contact term includes VASP's perturbative term for the core's polarisation at Fe, which VASP finds with a GGA's potential in every method. It leaves out the frozen core's polarisation at As and Ga. No quadrupole coupling is given for Ga, as the field gradient there depends too much on the PAW file or on spin–orbit coupling. No zero-field splitting is given, since this method can't give one for spins on heavier atoms or on separate anions. The calculation is scalar-relativistic, with no spin–orbit coupling, and so has no g shift and no orbital term. It has no vibrations either. Nuclear spins, moments and abundances are from EasySpin's table, after Stone (IAEA INDC(NDS)-0658 and 0650).", "lab_check": "For transition-metal guests' own nuclei, the method missed its check against 28 measured couplings: HSE06's median error in a coupling's size was 39%, with 8 within 30%. DD-PBE0's was 39%, r²SCAN's 51% and PBEsol's 48%. Even the 16 d³ and d⁵ ions of V to Fe, which have little orbital moment, were all too small in size in HSE06, by 30 to 57%. The 5 d⁷ and d⁸ ions of Co, Ni and Cu, whose orbital term is left out, were all too large, by 15 to 216%. For nuclei other than transition-metal guests' own, the method passed its check against 73 measured couplings of 45 centres: HSE06's median error in a coupling's size was 7%, with 65 within 30%. DD-PBE0's was 7%, r²SCAN's 10% and PBEsol's 19%. HSE06's median error in 16 measured quadrupole couplings' sizes was 8%, and 58 of 71 centres had the point group of their source's model. Signs weren't checked, and many of the measured values were read from abstracts or from others' tables. Another 8 measured centres have no finished calculation.", "known_error": "In tests in HSE06 on a few centres, the largest coupling of the atom with the most spin changed by up to 7% in a cell twice as large (5 centres, in SiC, AlN, Si₃N₄ and HfO₂), by up to 3% with a higher cutoff and finer grids (9 centres), and by under 1% when relaxed further (10). In the first two of those tests, weaker couplings changed by up to 11% and 6%. All of those were at the Γ point. For five more centres in smaller cells of InGaZnO₄, In₂O₃ and ZnO, three of them at a mean-value point, the higher cutoff and finer grids changed none by over 4%. In narrower gaps the spin reaches further, and the errors are larger: for Se⁺ in Si, in PBEsol, 512 sites on a mesh changed the nearest Si's coupling by about 20%, and a weaker one by over a factor of two. Each PAW file was tested on a few small radicals or free ions, against all-electron X2C in PySCF in the same functional, with the coupling's operator by our own code. Each isotope below has VASP's error in a for the worst test with s-like spin, and for the worst with pure p or d spin, whose a comes from polarisation alone, where there was such a test. Those errors are percentages of the all-electron HSE06 value, and a positive one lies on the side away from zero. With p or d spin, much of r²SCAN's and PBEsol's difference from HSE06 in a is this error in the core's treatment, so b and the atoms' spins compare the functionals more fairly. The field gradients weren't tested in that way. Quadrupole couplings of B, Zn, Ga, Ge and In may be somewhat off. Searching 47 defects again, with three times the random moves, found a state that was over 0.1 eV lower at 5 of their 154 stable charges (3%), all in oxides.", "definitions": "Couplings are for H = S·A·I, with the state's whole spin S, and include the sign of the isotope's magnetic moment. The isotropic part a is the contact term. The axial part b is half of the dipolar principal value of largest size, so an axial tensor has a + 2b along its axis and a − b across it. At g = 2, 28.0 MHz splits a line by 1 mT. Vzz is the electric field gradient's principal value of largest size, and η is |Vxx − Vyy|/|Vzz|. In the methods other than HSE06, b and Vzz are from the principal values whose axes lie nearest to HSE06's. An atom's spin is the net spin, in electrons, of all the space that is nearer to it than to any other atom, so a vacancy's is shared among its neighbours. The parts by angular momentum are those within its PAW sphere, which misses much of a diffuse orbital and can take in some of a neighbour's. Places are in Å from the defect's middle. They and the axes are in the Cartesian frame of the primitive cell below. A small v is a vacancy.", "notes": ["Spin lies in the d shell of Fe. Except in high-spin d⁵ and octahedral d³, the missing orbital term can change its couplings by up to a factor of three, or even their sign."], "structure_in_HSE06": {"in_words": "One Fe lies between the sites, with 4 As at 2.48 to 2.61 Å and 6 Ga at 2.86 to 3.00 Å.", "atoms_as_element_x_y_z_spin": ["Fe 0.00 0.00 0.00 3.42", "As 1.54 1.37 -1.37 0.08", "As -1.37 -1.54 -1.37 0.08", "As -1.38 1.37 1.54 0.08", "As 1.51 -1.51 1.50 0.06", "Ga 0.06 -0.07 -2.86 0.01", "Ga 0.07 2.86 0.07 0.01", "Ga -2.86 -0.07 0.07 0.01", "Ga 2.99 -0.07 0.07 0.00", "Ga 0.07 -3.00 0.08 0.00", "Ga 0.07 -0.07 3.00 0.00"]}, "spin_on_all_atoms_by_element": {"HSE06": {"As": 0.46, "Fe": 3.42, "Ga": 0.12}, "DD-PBE0": {"As": 0.68, "Fe": 3.15, "Ga": 0.18}, "r²SCAN": {"As": 0.65, "Fe": 3.2, "Ga": 0.15}, "PBEsol": {"As": 0.85, "Fe": 2.92, "Ga": 0.23}, "PBEsol on the mesh": {"As": 0.83, "Fe": 2.93, "Ga": 0.23}}, "isotopes": {"⁵⁷Fe": {"I": "1/2", "γ/2π_MHz/T": 1.379, "natural_abundance_percent": 2.119, "tests_on_radicals": {"with pure d spin": {"all_electron_a_in_HSE06_MHz": -40.0, "VASP's_error_percent": {"HSE06": -3, "r²SCAN": 23, "PBEsol": 2}}}}, "⁷⁵As": {"I": "3/2", "γ/2π_MHz/T": 7.315, "Q_barn": 0.314, "natural_abundance_percent": 100.0, "tests_on_radicals": {"with s-like spin": {"all_electron_a_in_HSE06_MHz": 1127, "VASP's_error_percent": {"HSE06": 2, "r²SCAN": -3, "PBEsol": 3}}, "with pure p spin": {"all_electron_a_in_HSE06_MHz": -25.0, "VASP's_error_percent": {"HSE06": 43, "r²SCAN": 218, "PBEsol": -30}}, "VASP's_error_in_b_in_HSE06_percent": 1}}, "⁶⁹Ga": {"I": "3/2", "γ/2π_MHz/T": 10.248, "Q_barn": 0.171, "natural_abundance_percent": 60.108, "tests_on_radicals": {"with s-like spin": {"all_electron_a_in_HSE06_MHz": 1783, "VASP's_error_percent": {"HSE06": 1, "r²SCAN": -4, "PBEsol": 1}}, "with pure p spin": {"all_electron_a_in_HSE06_MHz": -310, "VASP's_error_percent": {"HSE06": 6, "r²SCAN": 39, "PBEsol": 2}}, "VASP's_error_in_b_in_HSE06_percent": 3}}}, "about_the_shells": "No symmetry was imposed on the runs. The approximate point group has those of the crystal's operations that keep the nearby atoms within 0.07 Å (0.2 Å in a flexible network, if its bonds match), and the main spins and their couplings within 15%, in HSE06 or on a mesh if one was run. Spins and tensors are averaged over it, since the supercell and its k-point often have less symmetry than the defect. Where they split like nuclei by more than that, the group found is too low. A shell is the nuclei of one element that lie about as far from the defect's middle and whose principal values match within about 5% of the largest, by symmetry or by chance. Its values are their mean, and its place, neighbours and axis are those of one of them. Only the defect's own atoms, those with the most spin and the most strongly coupled are given, and none that lies nearly as close to the defect's image in the next cell. The values are for one frozen structure, whose spin can be gathered on fewer atoms than ESR finds. A real centre that hops or tunnels between like distortions shows their average, and one on another of the host's sites may differ.", "approximate_point_group": "C3v", "shells": [{"nucleus": "⁵⁷Fe", "count": 1, "role": "the defect's own and the one with the most spin in HSE06", "place_Å": "0.00 0.00 0.00", "neighbours": "4 As at 2.48 to 2.61 Å and 6 Ga at 2.86 to 3.00 Å", "spin_on_each_atom": {"HSE06": 3.421, "DD-PBE0": 3.146, "r²SCAN": 3.196, "PBEsol": 2.921, "PBEsol on the mesh": 2.934}, "spin_in_its_sphere_in_HSE06": {"s": 0.023, "p": 0.025, "d": 3.298}, "isotropic_a_MHz": {"HSE06": -12.0, "DD-PBE0": -10.3, "r²SCAN": -7.12, "PBEsol": -9.15, "PBEsol on the mesh": -9.18}, "core's_part_of_a_in_HSE06_MHz": -28.0, "axial_b_MHz": {"HSE06": -4.43, "DD-PBE0": -3.29, "r²SCAN": -3.02, "PBEsol": -2.45, "PBEsol on the mesh": -1.83}, "principal_values_in_HSE06_MHz": [-20.9, -7.59, -7.59], "axis_of_b_in_HSE06": "0.58 -0.58 0.58"}, {"nucleus": "⁷⁵As", "count": 3, "place_Å": "-1.37 -1.54 -1.37", "from_the_nearest_atom_with_the_most_spin_Å": 2.48, "neighbours": "1 Fe at 2.48 Å and 4 Ga at 2.51 to 2.55 Å", "spin_on_each_atom": {"HSE06": 0.085, "DD-PBE0": 0.11, "r²SCAN": 0.105, "PBEsol": 0.121, "PBEsol on the mesh": 0.119}, "spin_in_its_sphere_in_HSE06": {"s": 0.002, "p": 0.043, "d": 0.001}, "isotropic_a_MHz": {"HSE06": 8.83, "DD-PBE0": 5.29, "r²SCAN": 11.2, "PBEsol": 5.14, "PBEsol on the mesh": 5.34}, "axial_b_MHz": {"HSE06": 4.62, "DD-PBE0": 4.99, "r²SCAN": 5.19, "PBEsol": 4.8, "PBEsol on the mesh": 4.02}, "principal_values_in_HSE06_MHz": [18.1, 7.47, 0.94], "axis_of_b_in_HSE06": "-0.71 0.00 0.71", "quadrupole_coupling_eQVzz/h_MHz": {"HSE06": -28.0, "DD-PBE0": -21.8, "r²SCAN": -21.8, "PBEsol": -20.5, "PBEsol on the mesh": -20.1}, "η_in_HSE06": 0.88}, {"nucleus": "⁶⁹Ga", "count": 1, "place_Å": "2.96 -2.96 2.96", "from_the_nearest_atom_with_the_most_spin_Å": 5.12, "neighbours": "4 As at 2.44 to 2.51 Å", "spin_on_each_atom": {"HSE06": -0.006, "DD-PBE0": -0.005, "r²SCAN": -0.006, "PBEsol": -0.004, "PBEsol on the mesh": 0.0}, "spin_in_its_sphere_in_HSE06": {"s": -0.002, "p": -0.006, "d": 0.001}, "isotropic_a_MHz": {"HSE06": -9.07, "DD-PBE0": -14.1, "r²SCAN": -16.4, "PBEsol": -21.8, "PBEsol on the mesh": -17.9}, "axial_b_MHz": {"HSE06": -0.38, "DD-PBE0": -0.28, "r²SCAN": -0.35, "PBEsol": -0.11, "PBEsol on the mesh": 0.22}, "principal_values_in_HSE06_MHz": [-9.83, -8.7, -8.7], "axis_of_b_in_HSE06": "0.58 -0.58 0.58"}, {"nucleus": "⁷⁵As", "count": 1, "caution": "Some of these results are doubtful; see the notes after them.", "place_Å": "1.51 -1.51 1.50", "from_the_nearest_atom_with_the_most_spin_Å": 2.61, "neighbours": "4 Ga at 2.51 to 2.52 Å and 1 Fe at 2.61 Å", "spin_on_each_atom": {"HSE06": 0.057, "DD-PBE0": 0.072, "r²SCAN": 0.068, "PBEsol": 0.084, "PBEsol on the mesh": 0.087}, "spin_in_its_sphere_in_HSE06": {"s": 0.002, "p": 0.034, "d": -0.002}, "isotropic_a_MHz": {"HSE06": 6.41, "DD-PBE0": 6.07, "r²SCAN": 12.7, "PBEsol": 7.48, "PBEsol on the mesh": 6.9}, "axial_b_MHz": {"HSE06": -2.9, "DD-PBE0": -3.78, "r²SCAN": -3.64, "PBEsol": -4.47, "PBEsol on the mesh": -3.73}, "principal_values_in_HSE06_MHz": [9.32, 9.32, 0.61], "axis_of_b_in_HSE06": "0.58 -0.58 0.58", "quadrupole_coupling_eQVzz/h_MHz": {"HSE06": -6.76, "DD-PBE0": -5.08, "r²SCAN": -6.01, "PBEsol": -5.8, "PBEsol on the mesh": -10.8}, "η_in_HSE06": 0.0, "notes_on_the_results": {"caution": ["Between the one k-point and the mesh, PBEsol differs by over a third in this shell's quadrupole coupling, so every method is rough there."]}}, {"nucleus": "⁶⁹Ga", "count": 3, "place_Å": "0.07 2.86 0.07", "from_the_nearest_atom_with_the_most_spin_Å": 2.86, "neighbours": "4 As at 2.43 to 2.54 Å and 1 Fe at 2.86 Å", "spin_on_each_atom": {"HSE06": 0.013, "DD-PBE0": 0.018, "r²SCAN": 0.014, "PBEsol": 0.021, "PBEsol on the mesh": 0.018}, "spin_in_its_sphere_in_HSE06": {"p": 0.007, "d": 0.006}, "isotropic_a_MHz": {"HSE06": 2.33, "DD-PBE0": 1.78, "r²SCAN": 0.77, "PBEsol": 2.8, "PBEsol on the mesh": 2.66}, "axial_b_MHz": {"HSE06": 2.23, "DD-PBE0": 2.5, "r²SCAN": 2.48, "PBEsol": 2.5, "PBEsol on the mesh": 2.25}, "principal_values_in_HSE06_MHz": [6.8, 0.64, -0.44], "axis_of_b_in_HSE06": "-0.71 0.00 0.71"}, {"nucleus": "⁶⁹Ga", "count": 3, "place_Å": "2.98 2.86 -2.86", "from_the_nearest_atom_with_the_most_spin_Å": 5.02, "neighbours": "4 As at 2.43 to 2.55 Å", "spin_on_each_atom": {"HSE06": 0.018, "DD-PBE0": 0.022, "r²SCAN": 0.022, "PBEsol": 0.021, "PBEsol on the mesh": 0.021}, "spin_in_its_sphere_in_HSE06": {"s": 0.001, "p": 0.013, "d": 0.003}, "isotropic_a_MHz": {"HSE06": 3.34, "DD-PBE0": 0.69, "r²SCAN": 1.83, "PBEsol": 0.36, "PBEsol on the mesh": 1.05}, "axial_b_MHz": {"HSE06": 1.7, "DD-PBE0": 2.0, "r²SCAN": 2.2, "PBEsol": 1.92, "PBEsol on the mesh": 1.87}, "principal_values_in_HSE06_MHz": [6.74, 1.69, 1.59], "axis_of_b_in_HSE06": "-0.58 -0.58 0.58"}, {"nucleus": "⁶⁹Ga", "count": 3, "place_Å": "0.07 -0.07 3.00", "from_the_nearest_atom_with_the_most_spin_Å": 3.0, "neighbours": "4 As at 2.43 to 2.52 Å and 1 Fe at 3.00 Å", "spin_on_each_atom": {"HSE06": -0.003, "DD-PBE0": -0.001, "r²SCAN": -0.004, "PBEsol": 0.002, "PBEsol on the mesh": 0.004}, "spin_in_its_sphere_in_HSE06": {"s": 0.001, "p": -0.008, "d": 0.004}, "isotropic_a_MHz": {"HSE06": 4.73, "DD-PBE0": 5.32, "r²SCAN": 4.74, "PBEsol": 6.17, "PBEsol on the mesh": 5.87}, "axial_b_MHz": {"HSE06": 0.21, "DD-PBE0": 0.19, "r²SCAN": 0.2, "PBEsol": 0.22, "PBEsol on the mesh": 0.25}, "principal_values_in_HSE06_MHz": [5.16, 4.58, 4.44], "axis_of_b_in_HSE06": "0.51 -0.51 0.69"}, {"nucleus": "⁷⁵As", "count": 3, "place_Å": "1.50 -1.50 -4.20", "from_the_nearest_atom_with_the_most_spin_Å": 4.7, "neighbours": "4 Ga at 2.43 to 2.46 Å", "spin_on_each_atom": {"HSE06": 0.007, "DD-PBE0": 0.012, "r²SCAN": 0.011, "PBEsol": 0.016, "PBEsol on the mesh": 0.013}, "spin_in_its_sphere_in_HSE06": {"s": 0.001, "p": 0.004}, "isotropic_a_MHz": {"HSE06": 2.67, "DD-PBE0": 2.61, "r²SCAN": 3.06, "PBEsol": 2.68, "PBEsol on the mesh": 3.22}, "axial_b_MHz": {"HSE06": 0.51, "DD-PBE0": 0.82, "r²SCAN": 0.77, "PBEsol": 1.0, "PBEsol on the mesh": 0.86}, "principal_values_in_HSE06_MHz": [3.69, 2.42, 1.89], "axis_of_b_in_HSE06": "-0.55 0.55 0.63", "quadrupole_coupling_eQVzz/h_MHz": {"HSE06": 19.8, "DD-PBE0": 18.4, "r²SCAN": 18.6, "PBEsol": 16.3, "PBEsol on the mesh": 17.7}, "η_in_HSE06": 0.41}], "agreement_between_methods": {"about": "Each is against HSE06. The overlap is 1 − Σ|s − s′|/Σ(|s| + |s′|) over all atoms, and is 1 where their spins are the same. The counts and the mean are over the shells above that have a principal value of 5 MHz or more in HSE06, and the mean is of the changes' sizes, in the principal value whose axis lies nearest to that of HSE06's largest.", "DD-PBE0": {"overlap_of_the_atoms'_spins": 0.93, "shells_with_the_same_sign_of_a": "7 of 7", "same_strongest_shell": true, "mean_change_in_the_largest_principal_value_percent": 19}, "r²SCAN": {"overlap_of_the_atoms'_spins": 0.94, "shells_with_the_same_sign_of_a": "7 of 7", "same_strongest_shell": false, "mean_change_in_the_largest_principal_value_percent": 33}, "PBEsol": {"overlap_of_the_atoms'_spins": 0.88, "shells_with_the_same_sign_of_a": "7 of 7", "same_strongest_shell": false, "mean_change_in_the_largest_principal_value_percent": 41}}, "host_crystal": {"space_group": "F-43m", "primitive_cell_Å": ["2.8340 -2.8341 0.0000", "-2.8340 0.0000 -2.8340", "2.8340 2.8341 0.0000"], "supercell_matrix": [[3, 6, 3], [3, 0, 3], [3, 0, -3]], "nearest_image_Å": 17}, "run_times": ["a rough start in PBEsol or PBEsol+U, an HSE06 relaxation, and the couplings in HSE06 and then in the three other methods, and in PBEsol on a mesh, in VASP (217 atoms): 22,967 s on 32 vCPUs (AMD EPYC)."]}